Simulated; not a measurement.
{"film": "amorphous In–Al oxide (In:Al = 2:1)", "defect": "one H in an oxygen vacancy", "series": "Single H atoms in oxygen vacancies in amorphous In–Al oxide (In:Al = 2:1), from site to site", "method": "Plane-wave PAW DFT in our DFT code, at the one k-point (¼, ¼, ¼) and at the film's own fixed lattice. r²SCAN found the structures, with the middle of a smooth cutoff at 330 eV in the searches and then at 540 eV. HSE06, DD-PBE0 and HISS are single points at those structures, at 510 eV. DD-PBE0 has 1/ε∞ = 0.284 of exact exchange, by the film's calculated ε∞, and HISS is a double range-separated hybrid. An even number of electrons was relaxed without spin, and then tested for a lower magnetic state in r²SCAN, but in the hybrids only at saddles with a narrow gap. \"HSE06, relaxed\" is no single point, but has each structure converged again in HSE06. At each charge DFT relaxed starting structures about the site, and for a full shell that stayed there a learned potential proposed more. The lowest form at the site was taken, which needn't be the lowest in the cell. Where hops were searched, it then settled, step by step, into any lower minimum that it reaches with its electrons kept, either over less than 0.2 eV or, if that minimum is no hop away, by a way no higher than its lowest hop. Values are for the settled form unless they say otherwise. Only forms with the H on metal were searched, and a hydroxyl beside trapped electrons may lie lower, as one did by 1.1 eV in r²SCAN in a cell of amorphous SnO₂. Further electrons count as the defect's if a metal within 4.2 Å of the H has a good share of them, so their trap may be a new bond beside it. Some starts at −1 moved metals, an O or the H by 1 to 3 Å to make room for one, and how fast such a form arises is unknown. The learned potential followed up only the first round of those starts, and only where that gave a new or lower form. A formation energy has the Fermi level at the conduction edge, counts O from ½O₂ and H from ½H₂ at rest, and has Kumagai and Oba's correction for a charge's images. A level (q/q′) is the Fermi level at which those charges tie. Levels are counted from the same method's conduction edge in the perfect cell, with its atoms at rest, so a negative one is in the gap and a positive one in the band. That edge is at Γ, from a 2×2×2 mesh. Electrons that spread over more than a quarter of the atoms are the band's, and give no value. Atoms' shares and charges, lengths and harmonic wavenumbers are r²SCAN's. A free energy adds the ideal gas and three modes for each atom that comes or goes, and no other change in the film's vibrations or edges. To see whether the glass itself had relaxed, each full shell's form was undone, with any missing O put back in the best of up to 25 holes. A form one hop away wasn't, and may include such a gain. It's the end of one of the lowest few hops, and others may end lower. A metal counts as bonded to O and to H within 2.65 and 2.45 Å for In and 2.35 and 2.2 Å for Al. A bond to O is broken or made if it passes that by 0.15 Å on both sides. Coordinates are in Å from the O, the vacant site, the H or the middle of two H.", "film's_making": "The film is modelled by 6 cubic and periodic cells of 150 atoms, with no surface and no hydrogen of their own. They're fully oxidised (In at +3, Al at +3), so no cation dopes them, and they have no carriers. A learned potential cooled each from a melt, at 30 K/ps from 1,900 to 700 K, at no pressure. Its cations began mixed at random, and cells so small can't show whether they would separate. r²SCAN relaxed the cells to zero pressure, though a cube keeps a shear stress, mostly of 1 to 2 GPa, and aged them: it put a vacancy (neutral, and +2) or a proton at each O, or a hydride beside each metal atom, relaxed, undid that and relaxed again, and kept forms that were over 0.04 eV lower with no O–O or metal–metal bond. A wider search can still find lower ones. A sputtered or ALD film isn't made so, and its structure may differ.", "known_errors": "A random sample of defects was repeated, across some tens of amorphous oxides of In or Sn with various other cations. At the same structures, 34 r²SCAN levels differed in VASP by 0.03 eV, and 70 formation energies by 0.05 (root mean squares; 2 and 4% of the gap). From each method's conduction edge, 136 levels lay on average 0.53 eV higher in r²SCAN than in the RPA with G₀W₀'s edge, and 0.38 higher in HSE06 (20 and 14% of G₀W₀'s gap). DD-PBE0's and HISS's differed from the RPA's by 2 and 4% of it (root mean squares), though their gaps are 19 and 23% wider. None of those was a one-electron level, or that of a hydroxyl's own search. The following tests are of the same methods in amorphous In–Ga–Zn oxides, and not in this film. At 34 sites r²SCAN's search was repeated with twice the effort and another seed. Of their 60 forms, 49 kept their energy within 0.05 eV. Seven came out lower, by up to 0.4 eV (about 30% of r²SCAN's gap), and four higher, by up to 0.75. Forms in five compositions were relaxed again in cells eight times as large, in r²SCAN at the lower cutoff and with no new search. Some bare vacancies then gave their electrons to the band, and fell by 0.4 to 1.5 eV (30% of r²SCAN's gap or more), so the small cell can hold forms that a film wouldn't. They were all three neutral ones whose filled level lay within 0.3 eV of the conduction edge, three of 13 from there to 0.7, and seven of nine at +1 within 0.6, but none of 13 deeper forms. With electrons kept at the defect, 39 levels moved by 0.05 eV (root mean square; 4% of that gap), and 81 formation energies by 0.06, but 20 others, in which more than five atoms move over 0.5 Å, by 0.18 (15%). Those tests were made before starts that rearrange the film were added at −1. With about twice the starts, that form's energy then stayed within 0.05 eV at 11 of 16 sites, fell at two, by up to 0.7 eV (about half of r²SCAN's gap), and rose at three, by up to 0.5. In cells eight times as large, 20 forms with two electrons trapped beside one H were relaxed again too. Five of the nine whose filled level lay over r²SCAN's conduction edge or within 0.3 eV of it gave them to the band, but none of 11 deeper ones. With their electrons kept, their levels moved by 0.05 eV (root mean square; 3% of r²SCAN's gap).", "lab_check": "Nothing that this method gives for defects in this film has been checked against measurements. Against six measured amorphous oxides with Sn or Mg, HSE06's gaps were on average 31% too narrow, and HISS's and DD-PBE0's 12 and 15% off (root mean squares). What follows is of the same method in oxides of In, Ga and Zn alone. We found no measured thermodynamic level or formation energy of this defect in an amorphous film, so those and their trends with composition are unchecked. In crystalline ZnO, r²SCAN makes H on an O site a shallow donor, as is observed. Five of hydrogen's harmonic wavenumbers in crystalline ZnO and In₂O₃ were 5.3% from measured ones in r²SCAN (root mean square, with the stretches' anharmonicity taken out), which just misses our bar of 5%. This defect's two were 8% low and 5% high. HSE06's gap of amorphous InGaZnO₄ is 21% under measured ones, and DD-PBE0's and HISS's are 8 to 9% over.", "cell": {"atoms": "In40 Al20 O90", "side_Å": 12.43, "film's_density_g/cm³": 5.73}, "site": "cell 3, site 60 (In4), an O that was chosen at random, apart from its cell's others", "that_O_in_the_perfect_film": {"its_metals_(and_how_many_O_each_has)": "In at 2.17 Å (5 O), In at 2.18 Å (6 O), In at 2.21 Å (5 O), In at 2.25 Å (6 O)", "Bader_charge_e": -1.28, "electron's_potential_energy_over_the_mean_at_O_eV": -0.42, "atoms_within_3.5_Å_xyz": "O 0.00 0.00 0.00; In -2.07 0.21 -0.60; In -0.53 0.18 2.10; In 1.44 -1.56 -0.60; In 1.18 1.54 -1.12; O -1.94 1.65 0.96; O 1.64 -0.26 -2.26; O 2.61 1.23 0.40; O -2.52 -1.07 1.44; O -0.07 -3.03 -0.66; O 2.65 -1.34 1.09; O -0.06 -1.79 2.72; O -1.07 -1.23 -2.91; O 0.01 1.66 -2.93; O 0.59 3.36 0.12; O 0.40 1.92 2.84"}, "cell's_gap_eV": {"r²SCAN": 1.65, "HSE06": 2.64, "DD-PBE0": 3.66, "HISS": 3.54, "HSE06, relaxed": 2.7}, "calculated_static_permittivity_in_the_correction": 13.7, "charges": [{"charge": "+1", "starting_structures": "26", "hydrogen_is": "H on metal", "hydrogen": [{"nearest_O_Å": 2.601, "its_metals": "In at 1.79 Å (5 O), In at 2.01 Å (4 O)", "Bader_charge_e": -0.43}], "from_the_chosen_site_Å": 0.7, "film's_change": {"furthest_move": "O by 1.17 Å", "move_over_0.5_Å": "2 O and 3 In", "bonds_broken": "4 In–O and 2 Al–O", "bonds_made": "4 In–O and 1 Al–O"}, "atoms_within_3.5_Å_xyz": "H 0.00 0.00 0.00; In -0.88 0.53 1.47; In 1.24 -1.18 -1.05; O -1.58 2.01 -0.48; In 0.56 2.12 -1.51; O 0.98 0.28 -2.48; O 2.45 -0.96 0.62; O 2.15 1.64 -0.11; O -0.45 -1.41 2.32; O -0.28 -2.60 -1.12; O -2.88 -0.67 0.89; O 0.04 2.34 2.17; Al 3.18 0.61 1.00", "H's_wavenumbers_cm⁻¹": [1651, 785, 579], "formation_energy_eV": {"r²SCAN": 3.24, "HSE06": 3.18, "DD-PBE0": 3.64, "HISS": 3.73, "HSE06, relaxed": 3.2}, "of_which_the_images'_correction_in_r²SCAN_eV": 0.05, "to_add_for_a_free_energy_eV": {"for its H, against 0.05 bar of H₂": {"100 °C": 0.3}, "note": "Those two gases can't be in equilibrium together. In H₂, water sets a far lower potential for O, which wasn't calculated."}}, {"charge": "0", "starting_structures": "6, of which 5 gave electrons to the conduction band", "hydrogen_is": "H on metal", "hydrogen": [{"nearest_O_Å": 2.76, "its_metals": "In at 1.90 Å (5 O), In at 2.01 Å (3 O)", "Bader_charge_e": -0.45}], "trapped_electrons": {"of_the_highest_filled_level": "In with 3 O has 23% (and gains 0.48 e), In with 4 O has 8% (and gains 0.11 e)", "closest_of_those_metals": "In–In at 3.66 Å, against 3.74 in the perfect film"}, "from_the_chosen_site_Å": 0.6, "film's_change": {"furthest_move": "O by 1.35 Å", "move_over_0.5_Å": "4 O and 1 In", "bonds_broken": "3 In–O and 1 Al–O", "bonds_made": "4 In–O"}, "trapped_electrons'_Kohn–Sham_level_eV": {"r²SCAN": -0.07, "HSE06": -0.47, "DD-PBE0": -1.34, "HISS": -0.88, "HSE06, relaxed": -0.56}, "formation_energy_eV": {"r²SCAN": 4.65, "HSE06": 4.41, "DD-PBE0": 4.44, "HISS": 4.68, "HSE06, relaxed": 4.41}}, {"charge": "−1", "starting_structures": "95, of which 50 gave electrons to the conduction band, 11 trapped their charge elsewhere in the film and 1 went to another place or bonding", "hydrogen_is": "H on metal", "hydrogen": [{"nearest_O_Å": 2.689, "its_metals": "In at 1.82 Å (5 O), In at 2.42 Å (5 O), In at 2.43 Å (3 O)", "Bader_charge_e": -0.47}], "trapped_electrons": {"of_the_highest_filled_level": "In with 3 O has 25% (and gains 0.78 e), In with 5 O has 12% (and gains 0.28 e)", "closest_of_those_metals": "In–In at 3.15 Å, against 3.74 in the perfect film"}, "from_the_chosen_site_Å": 0.48, "film's_change": {"furthest_move": "O by 1.59 Å", "move_over_0.5_Å": "4 O and 1 In", "bonds_broken": "2 In–O and 1 Al–O", "bonds_made": "3 In–O"}, "atoms_within_3.5_Å_xyz": "H 0.00 0.00 0.00; In -0.80 0.25 1.61; In 0.96 1.58 -1.56; In 1.18 -1.90 -0.94; O 1.13 -0.32 -2.42; O 2.39 1.29 -0.04; O -2.07 1.75 0.37; O 2.53 -1.30 0.62; O -0.31 -1.71 2.38; O -2.79 -0.93 1.07; O 0.15 2.02 2.39; In -3.02 0.71 -1.09; O 0.42 3.32 -0.32", "H's_wavenumbers_cm⁻¹": [1473, 631, 563], "trapped_electrons'_Kohn–Sham_level_eV": {"r²SCAN": -0.24, "HSE06": -0.74, "DD-PBE0": -1.62, "HISS": -1.17, "HSE06, relaxed": -0.85}, "formation_energy_eV": {"r²SCAN": 4.82, "HSE06": 4.35, "DD-PBE0": 3.94, "HISS": 4.27, "HSE06, relaxed": 4.31}, "of_which_the_images'_correction_in_r²SCAN_eV": 0.1, "to_add_for_a_free_energy_eV": {"for its H, against 0.05 bar of H₂": {"100 °C": 0.28}, "note": "Those two gases can't be in equilibrium together. In H₂, water sets a far lower potential for O, which wasn't calculated."}}], "level_(+1/−1)_from_the_conduction_edge_eV": {"r²SCAN": 0.79, "HSE06": 0.58, "DD-PBE0": 0.15, "HISS": 0.27, "HSE06, relaxed": 0.55}, "stable_charge_at_the_conduction_edge,_before_any_hop": {"r²SCAN": "+1", "HSE06": "+1", "DD-PBE0": "+1", "HISS": "+1", "HSE06, relaxed": "+1"}, "those_methods_agree_on_it": true, "formation_energy_of_this_site's_vacancy_with_no_H,_before_any_settling_elsewhere,_by_charge_eV": {"+2": {"r²SCAN": 2.95, "HSE06": 2.99, "DD-PBE0": 3.88, "HISS": 3.88, "HSE06, relaxed": 3.06}, "0": {"r²SCAN": 3.95, "HSE06": 3.66, "DD-PBE0": 3.74, "HISS": 4.1, "HSE06, relaxed": 3.63}}, "energy_of_filling_it_from_H₂,_for_each_H,_with_electrons_at_the_conduction_edge_eV": {"from charge 0 to +1": {"r²SCAN": -0.71, "HSE06": -0.48, "DD-PBE0": -0.11, "HISS": -0.37, "HSE06, relaxed": -0.43}, "from charge +2 to +1": {"r²SCAN": 0.29, "HSE06": 0.19, "DD-PBE0": -0.24, "HISS": -0.15, "HSE06, relaxed": 0.14}}, "repeats": [{"method": "Exact exchange with RPA correlation in our DFT code, on r²SCAN's orbitals, with a screening cutoff of 200 eV and at the same k-point and structures. The program warns of so coarse a mesh, but in one InGaZnO₄ cell a 2×2×2 one moved a level and two barriers by under 0.01 eV (about 1% of a barrier). The gap and the edge are G₀W₀'s, on r²SCAN, with a 2×2×2 mesh and a screening cutoff of 100 eV, and the images' correction is r²SCAN's.", "cell's_gap_eV": 3.14, "level_(+1/−1)_from_the_conduction_edge_eV": 0.16}], "notes": ["At charge 0, in r²SCAN, HSE06 and relaxed HSE06, the highest filled level lies over the conduction edge or within 0.6 eV of it, so in a larger cell the band may take its electrons.", "At charge −1, in r²SCAN, the highest filled level lies over the conduction edge or within 0.3 eV of it, so in a larger cell the band may take its electrons.", "At charge −1, a start whose charge was trapped further off, and so doesn't count as this defect's, lay 0.3 eV lower in the search.", "At charge −1, the film doesn't go back once the defect is undone, but in r²SCAN stays 0.08 eV over where it began."], "note_on_the_runs": "A run of rough relaxations has up to four, with the time of all and the steps of the longest.", "run_times": ["rough r²SCAN relaxations of a search, in our DFT code, 65 runs (150 atoms): 43 to 1,523 s each on 4 vCPUs (AMD EPYC, AMD EPYC 9755, Intel Xeon).", "relaxations with a learned potential, and not DFT, 2 runs (150 atoms): 4 to 8 s each on one shared H100.", "r²SCAN relaxation and single point, in our DFT code, 6 runs (150 atoms): 117 to 250 s each on 8 vCPUs (AMD EPYC, Intel Xeon).", "single points in HSE06, DD-PBE0, HISS, with the search for lower states, in our DFT code, 3 runs (150 atoms): 503 to 584 s each on 16 vCPUs (AMD EPYC).", "HSE06 relaxation and single point, in our DFT code, 3 runs (150 atoms): 307 to 393 s each on 16 vCPUs (AMD EPYC).", "r²SCAN force constants by finite differences, in our DFT code, 3 runs (150 atoms): 119 to 272 s each on 8 vCPUs (AMD EPYC, Intel Xeon).", "single points in HSE06, DD-PBE0, HISS, with the search for lower states, in our DFT code, 2 runs (150 atoms): 74 to 122 s each on one H100.", "HSE06 relaxation and single point, in our DFT code, 2 runs (150 atoms): 20 to 46 s each on one H100.", "the molecule O₂ in each method, in our DFT code (2 atoms): 44 s on one H200.", "the molecule H₂ in each method, in our DFT code (2 atoms): 43 s on one H200.", "single point with r²SCAN, then GW, in our DFT code (150 atoms): 32 s on one H100.", "single point with r²SCAN, then the RPA, in our DFT code, 2 runs (150 atoms): 68 to 77 s each on one H100.", "single points in r²SCAN, HSE06, DD-PBE0, HISS, with the search for lower states, in our DFT code (150 atoms): 4,718 s on 32 vCPUs (Intel Xeon).", "single points in HSE06, with the search for lower states, in our DFT code (150 atoms): 31 s on one H100."]}